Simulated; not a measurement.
{"formula": "Bi2Se3", "space_group": "P-3m1", "property": "refractive index and optical absorption", "method": {"name": "r²SCAN+rVV10 by independent particles, moved to HSE06's gap, without excitons, local fields, phonons or spin–orbit coupling", "program": "dft", "known_error": "In our test on PbTe, whose gap spin–orbit coupling nearly closes, this method falsely made it a solar cell of 28% efficiency."}, "notes": ["Local fields would lower the index and the absorption most for light polarised perpendicular to its layers. In our tests on four layered semiconductors, that index less the one within the layers was 0.2 to 0.6 too high, so a large birefringence may be half the real one, and a small one many times too small or of the wrong sign. If p, d or f levels of Bi form a band edge, spin–orbit coupling mixes them, which can brighten a weak or forbidden transition, though not one that parity forbids, and can shrink the spread between polarisations.", "The onsets share the error of HSE06's gap. In our tests on 56 compounds of Tl, Pb or Bi, HSE06 without spin–orbit coupling missed the measured gap by 0.5 eV on average, and was usually too wide.", "The remaining notes are on the crystal's structure and ground state.", "The ground state's two gaps alone don't show whether spin–orbit coupling has inverted the bands.", "Without spin–orbit coupling, the gap in r²SCAN+rVV10 of a compound of Pb, Bi or Po can be far wider than the real one, as it is in PbTe and Bi₂Te₃.", "With spin–orbit coupling a gap in r²SCAN+rVV10 is usually too narrow, unless the bands are inverted, so it needn't be nearer the real one than the gap without."], "caution": "Some of these results are doubtful; see the notes after them.", "values": {"refractive_index_at_long_wavelengths": 3.9, "electronic_permittivity": 15.2, "refractive_index_at_589_nm": 5.4, "refractive_index_at_589_nm_by_polarisation": {"across c": 5.72, "along c": 4.7}, "birefringence_at_long_wavelengths": 0.196, "birefringence_at_589_nm": 1.024, "abbe_number": null, "onset_of_direct_absorption_at_1_per_μm_eV": 1.38, "onset_above_band_gap_eV": 0.44, "onset_of_direct_absorption_at_10_per_μm_eV": 2.04, "direct_absorption_at_589_nm_per_μm": 16, "efficiency_of_an_ideal_solar_cell_0.5_μm_thick_by_direct_absorption_percent": 21.9}, "measured": ["Measured on Bi2Se3 (R-3m): electronic permittivity 29 (in the basal plane, 298 K, free-carrier (Drude) part separated, infrared reflectance oscillator fit).", "Measured on Bi2Se3 (R-3m): electronic permittivity 29 (single crystal, in the basal plane, infrared optics).", "Measured on Bi2Se3 (R-3m): electronic permittivity 25.6 (in the basal plane, infrared reflectivity)."], "structure": {"cell": {"a": 4.137, "c": 9.974}, "sites": [["Bi", "2d", "1/3", "2/3", 0.1941], ["Se", "1a", 0, 0, 0], ["Se", "2d", "1/3", "2/3", 0.65]], "relaxed_in": "r²SCAN+rVV10", "starting_structure": "a calculated one from the Alexandria database"}, "ground_state": {"method": "r²SCAN+rVV10", "program": "dft", "energy_above_hull_meV_per_atom": 0, "magnetic_order": "none"}, "notes_on_the_results": {"notes": ["Spin–orbit coupling takes much of HSE06's gap, so this spectrum, which lacks it, may be far from the real one.", "Every transition is moved up by 0.20 eV, which makes the least direct gap 0.94 eV, as in HSE06. That is also its band gap.", "The transition across r²SCAN+rVV10's least direct gap, at Γ, is weak: its Kane energy 2|p|²/m is 0.53 eV, as a mean over polarisations (0.00 across c and 1.6 along c). The first transition at that point whose mean Kane energy is 1 eV or more lies 1.16 eV higher.", "Direct absorption that is under 1 per μm, but can still matter in a thick piece, begins at the least direct gap of 0.94 eV.", "Some polarisation reaches 1 per μm at 1.18 eV, and at 1.41 eV all of them do, a spread of 0.23 eV. By axis, it is first reached at 1.41 eV across c and 1.18 eV along c.", "Up to 8 eV, the mean ε₂, smoothed, has peaks of 39 at 3.1 eV and 2.8 at 6.7 eV.", "Light of 589 nm lies above the direct gap, so the index there is the real part of a complex one, which we haven't tested and which can change fast with the wavelength. The mean index rises by 0.7620 from 656 to 486 nm, for an Abbe number of 5.8, which doesn't count, since the crystal absorbs at or near those wavelengths.", "Sunlight (AM1.5G) offers 51.6 mA/cm² above the band gap of 0.94 eV, of which a film 500 nm thick on a mirror, with no reflection at its front, absorbs 37.2. With only the radiative loss of a perfect absorber with that gap, a film's efficiency would be 21.9%.", "Spin–orbit coupling, which is left out, narrows the least direct gap by 0.71 eV, and may move the onsets by as much. A solar cell's efficiency could be far from this one.", "Spin–orbit coupling may invert these bands, which would make this spectrum's edge false.", "The remaining notes are on the crystal's structure and ground state.", "The crystal's relaxation began in space group C2/m with 5 atoms in the primitive cell, and ended within 0.03 Å of the higher symmetry of space group P-3m1."]}, "run_times": {"this_property": ["HSE06 single point with band energies (5 atoms, 144 k-points, bands at 6 k-points): 24 s on 16 vCPUs (AMD EPYC).", "r²SCAN+rVV10 single point with independent-particle optics, 2 runs (5 atoms, 243 k-points): 12 s (1 k-point for the optics, 9 empty bands) and 7.0 min (27 empty bands) on 4 vCPUs (AMD EPYC).", "Together these used 35 vCPU-minutes."]}}